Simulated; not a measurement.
{"what": "the O 1s and Si 2p XPS lines at a defect", "defect": "interstitial H", "place": "0.1 Å into the Si₀.₇₅Ge₀.₂₅ from interface 2, strained Si₀.₇₅Ge₀.₂₅(110) under SiO₂", "stack": "SiO₂ on strained Si₀.₇₅Ge₀.₂₅(110)", "series": ["XPS lines: interstitial H in a stack of SiO₂ on strained Si₀.₇₅Ge₀.₂₅(110), by its depth at interface 2, strained Si₀.₇₅Ge₀.₂₅(110) under SiO₂"], "model": "The clean cell has 231 atoms and is 10.9 × 11.5 Å in the plane. It repeats 19 Å of Si₀.₇₅Ge₀.₂₅ and 12 Å of amorphous SiO₂, with no vacuum. In the plane the Si₀.₇₅Ge₀.₂₅ has r²SCAN's lattice constant of Si (a = 5.444 Å). The alloy has its share of Ge in each plane, at random, but its atoms that bond to the film's anions are all Si, and so are those that bear H. Its band edges are those of a 16-atom cell, which in r²SCAN lay within 0.06 eV (about 10% of the gap) of the mean of six random 64-atom ones. The film is one small, fully bonded network of about 2.3 g/cm³, which stands in for the glass. The channel's atoms with one, two and three bonds to O number 10, 1 and 0 at interface 1, and 10, 0 and 0 at interface 2. The cell has the bonds of a model of SiO₂ on Si(110). That is one of 48 networks that were annealed by switching bonds under a model of springs, with six H atoms on chosen sorts of site. The learned potential PET-MAD relaxed the lowest, and r²SCAN chose among eight for a low energy, a clean gap, a small field in the channel and a usual density. The cell was aged until 47 anneals and pushes with PET-MAD proposed nothing that r²SCAN put 0.01 eV lower. r²SCAN then relaxed its atoms and its period. A real interface has many local structures, and this is only one.", "method": "XPS binding energies by ΔSCF in VASP 6.6.1, with plane waves to 420 eV and PAW potentials, in the screened hybrid HSE06, the meta-GGA r²SCAN and the GGA PBEsol, each self-consistent. A binding energy is the total energy with one core electron taken from one atom, less the ground state's, with the atoms held. The valence electrons relax about the hole. The hole is spherical and has no spin, and the other core electrons are frozen, so there are no multiplets, spin–orbit splittings, satellites or widths. The structures were relaxed beforehand in our DFT code's HSE06. The runs have the one k-point (¼, ¼, ¼). The electron leaves the cell, and the hole's periodic images are removed by this study's own solution of Komsa and Pasquarello's model, with the layers' calculated optical permittivities. That leaves a lone hole at its nearest interface, with the thick layer on each side going on for ever, and with any layer of under 8.5 Å between them as it is. No layer has free carriers. The defect has the lowest form that a search found near its site, from starts that were built by rule or proposed by learned potentials. It's named as it was built, and its bonds show what it became. Only a few of the added and near atoms have a hole. Most near ones were picked for a bond to an added atom or for the largest change of their potential in our DFT code, so they aren't typical. Each charge has the spin that a search for lower electronic states found in our DFT code, and keeps it with the hole. Of the charges that stayed at the defect, those given are up to three that HSE06 has lowest as the Fermi level crosses the gap of Si₀.₇₅Ge₀.₂₅, with the one at its top, and the neutral one of a bare O vacancy. None under −4 was tried, and those over +4 only for some impurities and added protons. The defect's own images are removed by that model too, with static permittivities, and its cell is lined up with the clean stack at the far atoms. The PAW files are Ge_d_GW, H, O and Si_GW. VASP's warning from BRMIX comes once, as a charged cell's run starts from neutral atoms' densities, and is harmless there. Where mixing didn't settle, a run went on by direct minimisation, and any error from FEXCP is that first try's.", "known_errors": "Against measurements, this study's HSE06 values (r²SCAN's at metals) were off on average by 0.32 eV (28.4%) in 55 shifts of atoms at interfaces or defects (with the right sign in 50 of the 51 of 0.3 eV or more), 0.33 eV (12.1%) in 16 shifts between layers (with the right sign in 16 of the 16 of 0.3 eV or more) and 0.42 eV (42% of a typical shift of 1 eV) in 38 lines counted from another element's or from a metal's Fermi level. Our marks are 25% with nine right signs in ten for each of the first two groups, and 0.5 eV for the third. By those, the first misses. Without GeO₂'s values, whose miss led us to change Ge's PAW file, the first group was 0.29 eV (26.6%) off, and the first misses. 49 more measured values have no calculated one. A measured peak's assignment to a bonding is itself often inferred, and some were measured on another shell, as Ga's and Ge's 3d. Of the shifts in the first two groups, O's 12 were 0.50 eV (32.1%) off; Si's 36 were 0.20 eV (10.8%) off. As a test of the frozen core, HSE06's shifts between gas molecules were set against all-electron ΔSCF in PySCF: O 1s was, on average over 15 shifts, 0.02 eV (1%) off; Si 2p was, on average over 5 shifts, 0.26 eV (12%) too large. In r²SCAN, a cell of twice the area moved six shifts in three clean stacks by up to 0.04 eV (4% of a shift of 1 eV), and a 4 × 4 mesh of k-points by up to 0.01. A shift between two layers includes this model's interface dipole. Its error can only be judged from the band offsets, which have the functional's own error too. Over this study's defects the size checks average 0.02, 0.03 and 0.07 eV at charges 0, ±1 and ±2 (about 9, 3 and 6% of the initial-state changes), though far-reaching forms have none. At ±3 and ±4, where few have one, the correction for the defect's images averages 0.4 eV (25%). No higher charge has one, so those are the least sure. ", "conventions": "A shift is positive where the binding energy is higher, and counts from a layer's mean line in the clean stack: O 1s from that of the amorphous SiO₂ and Si 2p from that of the Si₀.₇₅Ge₀.₂₅. A mean line is that of the layer's regular inner atoms, with their mean initial state and the mean screening of up to three of them. A shift's initial-state part is that of the core's Kohn–Sham level in the ground state, and its final-state part is the rest, which comes from how the hole is screened. Each binding energy is calculated as a difference from the same line in a gas, and put on an absolute scale by the measured O 1s at 539.9 eV in H₂O (as given in Huang, J. Chem. Theory Comput., 20, 7990, 2024) and Si 2p at 107.3 eV in SiH₄ (as given in Ozaki, arXiv:1607.05544, 2016). A shift uses no measured value. The valence edge of Si₀.₇₅Ge₀.₂₅ is its bulk's, at the layer's middle in the clean stack, in each functional's own bands, and a crystal's includes spin–orbit coupling. Its distance from this cell's last filled level is our DFT code's, with r²SCAN's for PBEsol. A measurement from the Fermi level is higher by that level's height over the edge. An IAO charge is an atom's charge in our DFT code's intrinsic atomic orbitals, in HSE06, without the hole. Atoms keep their numbers in the clean stack. A depth counts from the plane that divides two layers, which an interface's own atoms can lie on either side of. Both interfaces are strained Si₀.₇₅Ge₀.₂₅(110) under SiO₂. Added atoms follow the last. A change is an atom's binding energy with the defect, less its own in the clean stack. Places in Å count from the defect's centre, with z across the layers. A size check is what a cell of twice the area, relaxed again, would add to a line's initial-state part, going by the potential at that atom in our DFT code's HSE06. The values don't include it.", "mean_lines_of_the_clean_stack": [{"line": "Si 2p", "layer": "Si₀.₇₅Ge₀.₂₅", "inner_atoms": 54, "of_which_a_hole_counts_in_the_mean": 1, "shift_eV": "the zero", "Si 2p binding energy from the valence edge of Si₀.₇₅Ge₀.₂₅, eV": {"HSE06": 99.41, "r²SCAN": 99.53, "PBEsol": 99.83}, "standard_deviation_of_their_initial_state_shifts_in_PBEsol_eV": 0.06, "slope_of_the_layer's_initial_state_shifts_along_z_in_PBEsol_eV_per_nm": 0.01, "part of the line that is screening by the other layers, in the continuum model, eV": 0.02}, {"line": "Si 2p", "layer": "amorphous SiO₂", "inner_atoms": 17, "of_which_a_hole_counts_in_the_mean": 3, "shift_eV": {"HSE06": 3.91, "r²SCAN": 4.02, "PBEsol": 3.64}, "Si 2p binding energy from the valence edge of Si₀.₇₅Ge₀.₂₅, eV": {"HSE06": 103.31, "r²SCAN": 103.55, "PBEsol": 103.47}, "standard_deviation_of_their_initial_state_shifts_in_PBEsol_eV": 0.13, "slope_of_the_layer's_initial_state_shifts_along_z_in_PBEsol_eV_per_nm": 0.03, "part of the line that is screening by the other layers, in the continuum model, eV": -0.26}, {"line": "O 1s", "layer": "amorphous SiO₂", "inner_atoms": 34, "of_which_a_hole_counts_in_the_mean": 3, "shift_eV": "the zero", "O 1s binding energy from the valence edge of Si₀.₇₅Ge₀.₂₅, eV": {"HSE06": 532.33, "r²SCAN": 532.63, "PBEsol": 532.78}, "standard_deviation_of_their_initial_state_shifts_in_PBEsol_eV": 0.12, "slope_of_the_layer's_initial_state_shifts_along_z_in_PBEsol_eV_per_nm": 0.03, "part of the line that is screening by the other layers, in the continuum model, eV": -0.22}], "the_same_atoms_in_the_clean_stack": [{"atom": "O198", "place": "1.0 Å into the amorphous SiO₂ from interface 2", "bonds_angstrom": {"Si153": 1.63, "Si10": 1.671}, "bond_angles_degrees": [127], "iao_charge": -0.9, "O 1s shift, eV": {"HSE06": -1.02, "r²SCAN": -1.04, "PBEsol": -1.04}, "parts_of_PBEsol's_shift_eV": {"initial_state": 0.05, "final_state": -1.09}}, {"atom": "Si10", "place": "0.6 Å into the Si₀.₇₅Ge₀.₂₅ from interface 2", "bonds_angstrom": {"O198": 1.671, "Si12": 2.334, "Si2": 2.336, "Si21": 2.385}, "iao_charge": 0.52, "Si 2p shift, eV": {"HSE06": 0.79, "r²SCAN": 0.79, "PBEsol": 0.68}, "parts_of_PBEsol's_shift_eV": {"initial_state": 0.3, "final_state": 0.38}}, {"atom": "Si153", "place": "2.3 Å into the amorphous SiO₂ from interface 2", "bonds_angstrom": {"O185": 1.598, "O168": 1.609, "O217": 1.62, "O198": 1.63}, "iao_charge": 1.83, "Si 2p shift, eV": {"HSE06": 3.54, "r²SCAN": 3.64, "PBEsol": 3.26}, "parts_of_PBEsol's_shift_eV": {"initial_state": 1.25, "final_state": 2.01}}], "with_the_defect": [{"charge": "+1", "net_spin_moment_mu_B": 0, "Fermi levels at which our DFT code's HSE06 has it lowest of the charges that stayed at the defect, in eV over the valence edge of Si₀.₇₅Ge₀.₂₅ where that layer comes nearest, in a gap of 0.9 eV": [0.0, 0.56], "place": "1.3 Å into the amorphous SiO₂ from interface 2", "new_bonds_angstrom": {"O198–H232": 0.99}, "atoms_with_a_hole": [{"atom": "O198", "which": "bonded to the added H", "place": "1.1 Å into the amorphous SiO₂ from interface 2", "bonds_angstrom": {"H232": 0.988, "Si153": 1.739, "Si10": 1.884}, "bond_angles_degrees": [112, 119, 122], "iao_charge": -0.74, "O 1s shift, eV": {"HSE06": 2.13, "r²SCAN": 2.0, "PBEsol": 1.77}, "parts_of_PBEsol's_shift_eV": {"initial_state": 2.76, "final_state": -0.99}, "change_eV": {"HSE06": 3.15, "r²SCAN": 3.04, "PBEsol": 2.81}, "parts_of_PBEsol's_change_eV": {"initial_state": 2.71, "final_state": 0.1}, "size_check_eV": 0.02}, {"atom": "Si10", "which": "2.5 Å from the defect's centre", "place": "0.7 Å into the Si₀.₇₅Ge₀.₂₅ from interface 2", "bonds_angstrom": {"O198": 1.884, "Si12": 2.331, "Si2": 2.342, "Si21": 2.372}, "iao_charge": 0.34, "Si 2p shift, eV": {"HSE06": 1.61, "r²SCAN": 1.45, "PBEsol": 1.24}, "parts_of_PBEsol's_shift_eV": {"initial_state": 1.2, "final_state": 0.04}, "change_eV": {"HSE06": 0.82, "r²SCAN": 0.66, "PBEsol": 0.57}, "parts_of_PBEsol's_change_eV": {"initial_state": 0.89, "final_state": -0.32}, "size_check_eV": 0.02}, {"atom": "Si153", "which": "2.3 Å from the defect's centre", "place": "2.4 Å into the amorphous SiO₂ from interface 2", "bonds_angstrom": {"O185": 1.577, "O168": 1.587, "O217": 1.593, "O198": 1.739}, "iao_charge": 1.84, "Si 2p shift, eV": {"HSE06": 4.83, "r²SCAN": 4.88, "PBEsol": 4.38}, "parts_of_PBEsol's_shift_eV": {"initial_state": 2.41, "final_state": 1.97}, "change_eV": {"HSE06": 1.3, "r²SCAN": 1.24, "PBEsol": 1.13}, "parts_of_PBEsol's_change_eV": {"initial_state": 1.16, "final_state": -0.03}, "size_check_eV": 0.03}], "near_atoms_angstrom": {"H232": [0.0, 0.0, 0.0], "O198": [-0.56, -0.77, 0.28], "O199": [0.77, 1.41, -1.0], "Si153": [-1.54, -1.38, -1.02], "Si10": [-1.07, -0.93, 2.08], "O168": [-0.82, -0.88, -2.35], "O184": [2.54, 0.54, 0.62], "Si146": [2.39, 1.24, -0.82], "Si143": [0.04, 2.87, -0.79], "O188": [-0.07, 3.06, 0.8], "O217": [-3.01, -0.81, -0.83], "Si12": [-2.33, 1.03, 2.19], "O185": [-1.4, -2.94, -0.87], "O172": [-1.38, 2.87, -1.48], "O187": [2.96, 0.41, -2.05], "O200": [-3.35, 1.09, 0.9], "Si11": [-0.96, 2.93, 2.18]}, "PBEsol's initial-state changes of the near atoms' lines, with no hole, eV": {"O198 1s": 2.71, "O199 1s": 1.0, "Si153 2p": 1.16, "Si10 2p": 0.89, "O168 1s": 0.86, "O184 1s": 0.47, "Si146 2p": 0.56, "Si143 2p": 0.57, "O188 1s": 0.41, "O217 1s": 0.82, "Si12 2p": 0.48, "O185 1s": 0.9, "O172 1s": 0.43, "O187 1s": 0.39, "O200 1s": 0.46, "Si11 2p": 0.35}}, {"charge": "−1", "net_spin_moment_mu_B": 0, "Fermi levels at which our DFT code's HSE06 has it lowest of the charges that stayed at the defect, in eV over the valence edge of Si₀.₇₅Ge₀.₂₅ where that layer comes nearest, in a gap of 0.9 eV": [0.56, 0.9], "place": "at interface 2", "new_bonds_angstrom": {"Si10–H232": 1.49, "Si12–O198": 1.71}, "broken_bonds_angstrom": {"Si10–O198": 2.79, "Si12–Ge20": 2.86}, "atoms_with_a_hole": [{"atom": "O198", "which": "2.7 Å from the defect's centre", "place": "1.4 Å into the amorphous SiO₂ from interface 2", "bonds_angstrom": {"Si153": 1.61, "Si12": 1.708}, "bond_angles_degrees": [130], "iao_charge": -0.93, "O 1s shift, eV": {"HSE06": -1.81, "r²SCAN": -1.79, "PBEsol": -1.69}, "parts_of_PBEsol's_shift_eV": {"initial_state": -0.71, "final_state": -0.98}, "change_eV": {"HSE06": -0.79, "r²SCAN": -0.75, "PBEsol": -0.65}, "parts_of_PBEsol's_change_eV": {"initial_state": -0.76, "final_state": 0.11}, "size_check_eV": -0.02}, {"atom": "Si10", "which": "bonded to the added H", "place": "1.0 Å into the Si₀.₇₅Ge₀.₂₅ from interface 2", "bonds_angstrom": {"H232": 1.493, "Si21": 2.282, "Si2": 2.314, "Si12": 2.329}, "iao_charge": 0.02, "Si 2p shift, eV": {"HSE06": -0.83, "r²SCAN": -0.8, "PBEsol": -0.76}, "parts_of_PBEsol's_shift_eV": {"initial_state": -1.09, "final_state": 0.33}, "change_eV": {"HSE06": -1.63, "r²SCAN": -1.59, "PBEsol": -1.44}, "parts_of_PBEsol's_change_eV": {"initial_state": -1.4, "final_state": -0.04}, "size_check_eV": -0.05}, {"atom": "Si153", "which": "3.2 Å from the defect's centre", "place": "2.4 Å into the amorphous SiO₂ from interface 2", "bonds_angstrom": {"O168": 1.606, "O198": 1.61, "O185": 1.627, "O217": 1.628}, "iao_charge": 1.81, "Si 2p shift, eV": {"HSE06": 3.04, "r²SCAN": 3.16, "PBEsol": 2.83}, "parts_of_PBEsol's_shift_eV": {"initial_state": 0.85, "final_state": 1.98}, "change_eV": {"HSE06": -0.5, "r²SCAN": -0.49, "PBEsol": -0.42}, "parts_of_PBEsol's_change_eV": {"initial_state": -0.41, "final_state": -0.01}, "size_check_eV": -0.03}], "near_atoms_angstrom": {"H232": [0.0, 0.0, 0.0], "Si10": [-1.04, 0.38, 1.01], "O198": [-1.51, 1.7, -1.41], "O185": [-1.53, -1.0, -2.01], "O221": [2.29, -1.47, -0.79], "Si21": [0.27, 0.53, 2.87], "Si2": [-2.55, -1.37, 1.05], "Si12": [-2.13, 2.22, 0.09], "Si153": [-2.0, 0.51, -2.38], "O184": [2.23, 2.31, -0.73], "Si23": [1.62, -1.38, 2.63], "O231": [-0.78, -3.23, -0.81], "Si1": [3.05, -1.38, 0.7], "H125": [-3.47, -1.17, -0.1], "Si5": [-1.32, -3.34, 0.77], "Si145": [-1.63, -2.62, -2.05], "Si148": [2.54, -1.73, -2.36]}, "PBEsol's initial-state changes of the near atoms' lines, with no hole, eV": {"Si10 2p": -1.4, "O198 1s": -0.76, "O185 1s": -0.06, "O221 1s": -0.22, "Si21 2p": -0.61, "Si2 2p": -0.29, "Si12 2p": 0.21, "Si153 2p": -0.41, "O184 1s": -0.16, "Si23 2p": -0.34, "O231 1s": -0.26, "Si1 2p": -0.26, "Si5 2p": -0.26, "Si145 2p": -0.11, "Si148 2p": -0.14}}], "agreement_of_the_functionals_on_the_changes": {"margin": 0.1, "all methods": {"on_each_atom's_sign": {"agree": 6, "disagree": 0}, "on_each_pair's_order": {"agree": 15, "disagree": 0}}, "r²SCAN against HSE06": {"on_each_atom's_sign": {"agree": 6, "disagree": 0}, "on_each_pair's_order": {"agree": 15, "disagree": 0}, "mean_difference": -0.04, "mean_absolute_difference_as_percent_of_the_mean_size": 5.1, "mean_absolute_difference_in_changes_between_atoms_as_percent_of_their_mean_size": 4.8}, "PBEsol against HSE06": {"on_each_atom's_sign": {"agree": 6, "disagree": 0}, "on_each_pair's_order": {"agree": 15, "disagree": 0}, "mean_difference": -0.0583, "mean_absolute_difference_as_percent_of_the_mean_size": 14.3, "mean_absolute_difference_in_changes_between_atoms_as_percent_of_their_mean_size": 12.9}}, "median minutes for one hole on 32 CPUs, with each functional starting from the last one's orbitals": {"PBEsol": 4.0, "r²SCAN": 5.3, "HSE06": 24.3}, "run_times": ["single points of the ground state in VASP, in PBEsol, then r²SCAN, then HSE06, 3 runs (231 to 232 atoms): 2,427 to 2,862 s each on 32 vCPUs (AMD EPYC, Intel Xeon).", "single points with a core hole in VASP, in PBEsol, then r²SCAN, then HSE06, 16 runs (231 to 232 atoms): 1,476 to 3,061 s each on 32 vCPUs (AMD EPYC, Intel Xeon)."]}